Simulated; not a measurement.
{"formula": "Sr2AuGe2Si", "space_group": "Fmmm", "property": "Mössbauer parameters", "of": {"nucleus": "197Au"}, "method": {"name": "r²SCAN", "program": "dft", "known_error": "Those of linear gold(I) were 11 to 38% too small, and those of square-planar gold(III) up to 1.9 mm/s off, most of all where the measured one is near zero."}, "notes": ["Spin–orbit coupling is left out, which can move the gradients at and beside Au. In our tests it moved some heavy elements' by next to nothing, and Bi's in Bi₂Se₃ by over half.", "The line was fitted to shifts from −1.47 to +2.45 mm/s, so one outside that range may be further off."], "values": {"sites": {"Au": {"isomer_shift_mm_per_s": null, "quadrupole_splitting_mm_per_s": 3.47, "Vzz_1e21_V_per_m2": 32.3, "asymmetry": 0.28, "Vzz_axis": "along b"}}}, "structure": {"cell": {"a": 8.534, "b": 9.311, "c": 14.8}, "sites": [["Sr", "8f", 0.25, 0.25, 0.25], ["Sr", "8h", 0, 0.2501, 0], ["Au", "8i", 0, 0, 0.328], ["Ge", "16n", 0.2454, 0, 0.0835], ["Si", "8i", 0, 0, 0.1646]], "relaxed_in": "r²SCAN", "starting_structure": "a calculated one from the Open Quantum Materials Database"}, "ground_state": {"method": "r²SCAN", "program": "dft", "energy_above_hull_meV_per_atom": 2, "magnetic_order": "none"}, "notes_on_the_results": {"notes": ["The parameters are for atoms at rest. Velocities are for the γ ray of 77.3 keV. The splitting has the sign of eQVzz, for the ground level's tabulated quadrupole moment Q of +547 mb (Stone, IAEA, INDC(NDS)-0833, 2021).", "At Au the isomer shift comes out as +3.64 mm/s.", "By Löwdin's projections in the DFT code, Au's d orbitals hold 9.59 electrons, and dxy + dx²−y² − (dxz + dyz)/2 − dz² is −0.07, with z along the axis of Vzz. These counts move charge from anions to cations, so they compare only between sites with like neighbours, and to about 0.03 electron. A positive imbalance makes Vzz more positive, but uneven p orbitals, which aren't counted, often outweigh it.", "The isomer shift is against a source in Pt, from the density at the nucleus by a straight line that is fitted to the measured shifts of 12 sites. It misses those by nearly a fifth of their range, so the shift isn't given as a value."]}, "run_times": {"this_property": ["r²SCAN single point with electric field gradients (12 atoms, 720 k-points): 81 s on 4 vCPUs (Intel Xeon).", "r²SCAN single point with electric field gradients on a coarser k-mesh as a check (12 atoms, 288 k-points): 58 s on 4 vCPUs (Intel Xeon).", "r²SCAN single point (12 atoms, 288 k-points): 41 s on 4 vCPUs (AMD EPYC).", "Together these used 12 vCPU-minutes."]}}